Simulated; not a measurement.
{"formula": "Ti2NbO6", "space_group": "P-31m", "property": "band gap and magnetic moments under pressure", "method": {"name": "r²SCAN+U (U = 1.4 eV on Ti), from cells of slightly less and more volume with the shape and atoms relaxed, at 0 K", "program": "dft", "known_error": "In our tests of r²SCAN on nine mostly stiff crystals without moments, the gap's dE/d ln V was on average 1.0 eV from the measured one and its dE/dP 7 meV per GPa, though a soft crystal's error per GPa can be many times that, and those tests say nothing of a magnet's slopes."}, "notes": ["The remaining notes are on the crystal's structure and ground state.", "r²SCAN+U can choose the wrong magnetic order, or give one to a crystal that really has none.", "A U can give moments to a compound with one d electron that really has none, as it does the metal SrVO₃, and VO₂, whose ions really pair."], "caution": "The crystal's structure or ground state is in some doubt; see the notes after the results.", "structure": {"cell": {"a": 4.991, "c": 4.469}, "sites": [["Ti", "2c", "1/3", "2/3", 0], ["Nb", "1b", 0, 0, 0.5], ["O", "6k", 0.3286, 0, 0.243]], "relaxed_in": "r²SCAN+U (U = 1.4 eV on Ti)", "starting_structure": "a calculated one from the Alexandria database"}, "values": {"gap_slope_with_pressure_meV_per_GPa": -6.8, "gap_slope_with_log_volume_eV": 1.62, "least_direct_gap_slope_with_log_volume_eV": 1.47, "log_moment_slope_with_log_volume": 0.6, "hydrostatic_bulk_modulus_GPa": 239}, "ground_state": {"method": "r²SCAN+U", "program": "dft", "energy_above_hull_meV_per_atom": 50, "band_gap_eV": 0.53, "magnetic_order": "antiferromagnetic", "kind_of_order_is_decided_in_this_method": false}, "notes_on_the_results": {"notes": ["With 2% less and more volume (steps of 0.02 in ln V), and the shape and atoms relaxed, in the same magnetic order, the pressure changes by +4.98 and −4.59 GPa, which is a bulk modulus of 239 GPa. Each 1% of volume changes a by 0.30% and c by 0.40%.", "The r²SCAN+U gap changes by −32 meV when squeezed and by +33 meV when stretched, so dE/d ln V is 1.62 eV and dE/dP is −6.8 meV per GPa.", "The least direct gap changes by −29 meV when squeezed and by +30 meV when stretched, so its dE/d ln V is 1.47 eV and its dE/dP is −6.2 meV per GPa.", "The integral of the spin density's size, which is 0.12 μB per atom, changes by −1.17% when squeezed and by +1.21% when stretched, so d ln m/d ln V is 0.60.", "The remaining notes are on the crystal's structure and ground state.", "The magnetic order is undecided, since the states that were compared may fill their orbitals differently.", "In its magnetic order, a distortion strains the crystal by up to 1.3% and shifts atoms by up to 0.06 Å, which is averaged out in the structure that is given."]}, "run_times": {"this_property": ["r²SCAN+U relaxation in a fixed cell, 7 runs (18 atoms, 245 k-points, spin-polarised): from 47 s (2 steps) to 3.0 min (6 steps) on 16 vCPUs, summing to 10 min.", "r²SCAN+U single point with band energies, 3 runs (18 atoms, 245 k-points, bands at 53 k-points, spin-polarised): 24 to 36 s each on 16 vCPUs (AMD EPYC), summing to 91 s.", "Together these used 3.1 vCPU-hours."]}}